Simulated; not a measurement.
{"formula": "KNaMoBr6", "space_group": "P-31c", "property": "refractive index and optical absorption", "method": {"name": "r²SCAN+U+rVV10 by independent particles, moved to HSE06's gap, without excitons, local fields, phonons or spin–orbit coupling", "program": "dft", "known_error": "We have no test on magnets, and in our tests on 54 other crystals with direct gaps over 1.2 eV, it missed the refractive index measured below the gap by 3% on average."}, "notes": ["In a magnet one shift for all transitions is crude, and those within an ion's own shell, which colour many such crystals, are missing.", "The onsets share the error of HSE06's gap. In our one test on a magnet of a 4d or 5d metal HSE06's gap was about 2 eV wider than the measured one, and in 44 magnetic insulators of 3d metals it missed by 0.7 eV on average.", "The remaining notes are on the crystal's structure and ground state.", "r²SCAN+U+rVV10 can choose the wrong magnetic order, or give one to a crystal that really has none."], "caution": "The crystal's structure or ground state is in some doubt; see the notes after the results.", "values": {"refractive_index_at_long_wavelengths": 2.02, "electronic_permittivity": 4.08, "refractive_index_at_589_nm": 2.07, "refractive_index_at_589_nm_by_polarisation": {"across c": 2.09, "along c": 2.02}, "birefringence_at_long_wavelengths": 0.025, "birefringence_at_589_nm": 0.07, "abbe_number": null, "onset_of_direct_absorption_at_1_per_μm_eV": 1.39, "onset_above_band_gap_eV": 0.23, "onset_of_direct_absorption_at_10_per_μm_eV": 1.52, "direct_absorption_at_589_nm_per_μm": 5.5, "efficiency_of_an_ideal_solar_cell_0.5_μm_thick_by_direct_absorption_percent": 25.6}, "structure": {"cell": {"a": 7.225, "c": 13.032}, "sites": [["K", "2b", 0, 0, 0], ["Na", "2c", "1/3", "2/3", 0.25], ["Mo", "2d", "2/3", "1/3", 0.25], ["Br", "12i", 0.0378, 0.3855, 0.6359]], "relaxed_in": "r²SCAN+U+rVV10 (U = 2.7 eV on Mo)", "starting_structure": "a calculated one from the Alexandria database"}, "ground_state": {"method": "r²SCAN+U+rVV10", "program": "dft", "energy_above_hull_meV_per_atom": 76, "magnetic_order": "ferromagnetic"}, "notes_on_the_results": {"notes": ["Every transition is moved up by 0.44 eV, which makes the least direct gap 1.34 eV, as in HSE06. The band gap in HSE06 is 1.16 eV, and without phonons nothing is absorbed between the two.", "The transition across r²SCAN+U+rVV10's least direct gap, at Γ, is weak: its Kane energy 2|p|²/m is 0.14 eV, as a mean over polarisations (0.21 across c and 0.00 along c). That is summed over the 2 transitions within about 0.03 eV of the lowest. The first transition at that point whose mean Kane energy is 1 eV or more lies 2.18 eV higher.", "The polarisations' onsets lie close together: their spread, from where one reaches 1 per μm to where all do, is 0.06 eV.", "Up to 8 eV, the mean ε₂, smoothed by 0.1 eV, has 5 peaks, of which the lowest in energy and the most prominent are 1.7 at 1.6 eV, 4.2 at 4.6 eV, 4.4 at 6.0 eV and 2.8 at 6.7 eV.", "Light of 589 nm lies above the direct gap, so the index there is the real part of a complex one, which we haven't tested and which can change fast with the wavelength. The mean index doesn't rise from 656 nm to 486, where it is 1.91 and 1.81, so it has no Abbe number.", "Sunlight (AM1.5G) offers 42.0 mA/cm² above the band gap of 1.16 eV, of which a film 500 nm thick on a mirror, with no reflection at its front, absorbs 32.4 by direct transitions. With only the radiative loss of a perfect absorber with that gap, a film's efficiency would be 25.6%.", "The remaining notes are on the crystal's structure and ground state.", "The gap in r²SCAN+U+rVV10 may be too narrow, but a U on Mo or W can also open a gap in a crystal that is really a metal."]}, "run_times": {"this_property": ["HSE06 single point with band energies (18 atoms, 18 k-points, bands at 2 k-points, spin-polarised): 1.7 min on 16 vCPUs (Intel Xeon).", "HSE06 single point with band energies (18 atoms, 18 k-points, bands at 2 k-points, spin-polarised): 50 s on 32 vCPUs (Intel Xeon).", "PBEsol+U single point, 2 runs (18 atoms, 2×2×2 k-mesh, spin-polarised): 13 to 14 s each on 4 vCPUs (Intel Xeon).", "PBEsol+U search for the lowest filling of the orbitals (18 atoms, 2×2×2 k-mesh, spin-polarised, light settings): 2.9 min on 4 vCPUs (Intel Xeon).", "r²SCAN+U+rVV10 single point with independent-particle optics (18 atoms, 100 k-points, 188 bands, k·p interpolation between the k-points, spin-polarised): 32 s on 16 vCPUs (AMD EPYC).", "r²SCAN+U+rVV10 single point with independent-particle optics (18 atoms, 100 k-points, 1 k-point for the optics, 40 empty bands, spin-polarised): 24 s on 16 vCPUs (AMD EPYC).", "Together these used 82 vCPU-minutes."]}}